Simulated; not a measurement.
{"property": "XPS core-level shifts at a defect", "host": "4H-SiC", "formula": "SiC", "space_group": "P6_3mc", "defect": "B on a site of C next to an interstitial O", "symbol": "B_C–O_i(-1)", "charge": -1, "series": ["Core-level shifts of O in 4H-SiC", "Core-level shifts of B in 4H-SiC", "Core-level shifts of the host's atoms around a guest on a site of C next to an interstitial O in 4H-SiC"], "method": "Every value is calculated by DFT, and not measured, in the plane-wave PAW program VASP 6.6.1. The cell has 160 sites, on a lattice from r²SCAN in our DFT code, with one mean-value k-point, a cutoff of 410 eV and the PAW files B_GW, C, O and Si_GW. The start is the lowest state of this charge in an earlier search of many sites, shapes and spins, in r²SCAN and HSE06. Its relaxation is in the meta-GGA r²SCAN, as a closed shell. That state's bonds, charges and core levels are used to choose at most three atoms, within 5.5 Å of the defect. On that structure, r²SCAN, the screened hybrid HSE06 and the GGA PBEsol give each one's binding energy as the difference of two total energies (ΔSCF), without and with a whole core hole. Its electron leaves the cell, the valence electrons relax, and the atoms and the other core electrons are held. The hole has no spin, and there is no spin–orbit coupling. Such an energy holds a constant of the PAW file, so only its shift is given, from a reference in the same supercell. Our own code aligns each cell with the perfect one by its far atoms' core levels, and takes out the potential of a charged defect's images, as Kumagai and Oba's point charges (Phys. Rev. B 89, 195205) in the crystal's calculated static permittivity. Bader charges are from critic2, with the smooth valence density summed in the whole density's basins, so they can differ from all-electron ones. The warm-ups start from neutral atoms' density, which in a charged cell draws a harmless warning from VASP's mixer (BRMIX).", "definitions": "A positive shift is to a higher binding energy. It's that between two peaks of one sample, with one Fermi level, in the limit of few defects. A defect that moves the Fermi level also moves all the peaks together, which isn't counted. A charged defect's own potential is counted, with no screening by free carriers or by a nearby defect of the other sign. The initial-state part is from the Kohn–Sham core level in the ground state, and the screening part is the rest, which is negative where the electrons screen the hole better than at the reference. The final state is the one that an SCF with a closed shell reached, and there are no satellites, widths or intensities. Few atoms lie beside a dilute defect, so a shift doesn't show that its peak could be seen. A small v is a vacancy.", "lab_check": "This method missed its lab check, whose mark was a mean miss of 25%. On 36 shifts of a host's atom with one or two known bonds changed, r²SCAN's mean miss was 0.63 eV, or 56% of the measured shifts' mean size (59% in HSE06 and 52% in PBEsol). Of the 34 that were measured at 0.3 eV or more, it gave 33 the right sign and 1 almost no shift, but it gave the smaller shift of Si–H in silicon the wrong sign. All are lines of O, C, Si, Ge or As, so no metal's line was checked, and none was measured at a lone defect in a bulk crystal. They are of the same bond at a surface, at an interface or in a film, where its strain, screening and charge differ. Our shift was too large in 13 of the 14 where our defect was charged (mostly O–H), and too small in 15 of the 22 where it was neutral. On 6 shifts between two forms of a guest, mostly in heavily doped or implanted samples, r²SCAN's mean miss was 2.55 eV (89%), with every sign right. Most of that miss is from two shifts in SiO₂ between forms of opposite charge, which it made about 2.5 times too large.", "known_error": "In our tests in r²SCAN, a cell about twice as large moved 35 shifts at 16 charged defects by a mean 0.02 eV (1.5% of their mean size) and at most 0.08, and 12 shifts at 6 neutral ones by a mean 0.04 eV (6%) and at most 0.15, at a deep defect in silicon. A cutoff of 600 eV with harder PAW files for the light elements moved 20 shifts by a mean 0.01 eV (0.7%). Like atoms' core levels in the perfect cells differ by up to 0.04 eV, and mostly by under 0.01, so a shift of under 0.1 eV means little. Searching 61 defects again, with three times the random moves, found a lower state at 7 of their 183 stable charges (4%).", "notes": ["In our test on one pair of gas molecules, the frozen core of this PAW file for B made the B 1s shift 7% larger than all-electron ΔSCF's in PySCF.", "In our tests on a few gas molecules, the frozen core of this PAW file for Si made Si 2p shifts about 10% larger than all-electron ΔSCF's in PySCF with bonds to F or Cl, and about 20% with bonds to O."], "lines": [{"line": "O 1s", "atom": "O1", "which": "the defect's own O", "neighbours_in_r²SCAN": "1 B at 1.43 Å and 2 Si at 1.58 to 2.09 Å", "Bader_charge_in_r²SCAN_e": -1.66, "against": "the line of O_C(+2) in the same crystal", "note": "With the hole the far atoms feel only part of the charge that they do of a hole in the perfect crystal (58% in PBEsol). So some charge may have fallen towards that hole, or another final state may lie close by, and this shift is less sure.", "shift_eV": {"r²SCAN": -3.45, "HSE06": -3.48, "PBEsol": -3.14}, "agreement_between_methods": "The three methods agree on the sign. They span 0.34 eV, or 10% of their mean size.", "parts_in_r²SCAN_eV": {"initial_state": -4.16, "screening": 0.71}, "alignment_and_images_included_in_r²SCAN_eV": -0.96, "reference_sites_in_r²SCAN": [{"neighbours": "4 Si at 2.00 to 2.02 Å", "Bader_charge_e": -1.66}]}, {"line": "B 1s", "atom": "B2", "which": "the defect's own B", "neighbours_in_r²SCAN": "1 O at 1.43 Å and 3 Si at 1.89 to 1.90 Å", "Bader_charge_in_r²SCAN_e": -1.34, "against": "the line of B_Si(-1) in the same crystal", "shift_eV": {"r²SCAN": -3.09, "HSE06": -3.16, "PBEsol": -2.82}, "agreement_between_methods": "The three methods agree on the sign. They span 0.34 eV, or 11% of their mean size.", "parts_in_r²SCAN_eV": {"initial_state": -3.06, "screening": -0.03}, "alignment_and_images_included_in_r²SCAN_eV": 0.12, "reference_sites_in_r²SCAN": [{"neighbours": "4 C at 1.77 to 1.78 Å", "Bader_charge_e": 1.7}]}, {"line": "Si 2p", "atom": "Si4", "which": "the Si whose bonds the defect changes most, or one of several such, which is on or near a site of its own, 1.9 Å from the nearest part of the defect", "neighbours_in_r²SCAN": "1 B at 1.89 Å and 3 C at 1.90 Å", "Bader_charge_in_r²SCAN_e": 2.56, "against": "the line of Si on the same kind of site in the perfect crystal", "shift_eV": {"r²SCAN": -1.28, "HSE06": -1.28, "PBEsol": -1.19}, "shift_from_the_mean_line_of_all_its_sites_eV": {"r²SCAN": -1.3, "HSE06": -1.3, "PBEsol": -1.21}, "agreement_between_methods": "The three methods agree on the sign. They span 0.09 eV, or 7% of their mean size.", "parts_in_r²SCAN_eV": {"initial_state": -1.2, "screening": -0.08}, "alignment_and_images_included_in_r²SCAN_eV": -0.28, "reference_sites_in_r²SCAN": [{"is_this_atom's": true, "share": 0.5, "neighbours": "4 C at 1.88 to 1.89 Å", "Bader_charge_e": 2.74, "shift_from_the_mean_eV": -0.02}, {"share": 0.5, "neighbours": "4 C at 1.89 to 1.90 Å", "Bader_charge_e": 2.73, "shift_from_the_mean_eV": 0.02}]}], "structure_in_r²SCAN": {"shape": "One O lies between the sites, with 1 B at 1.43 Å and 2 Si at 1.58 to 2.09 Å. One B lies 0.39 Å from a 4-fold site of C, with 1 O at 1.43 Å and 3 Si at 1.89 to 1.90 Å. Those two atoms are 1.43 Å apart. The site of C that holds B is of kind 2 of 2, which has 4 Si at 1.89 Å in the perfect crystal.", "largest_force_eV_per_Å": 0.03, "triplet_above_the_closed_shell_at_this_structure_and_k_point_eV": 2.32, "nearest_and_most_shifted_atoms": {"columns": "atom, x, y and z (Å from the defect's middle), Bader charge (e), and initial-state shift (eV; B 1s, C 1s, O 1s and Si 2p) from its own site in the perfect crystal, or for one of the defect's own atoms from its reference", "rows": ["O1 0.429 0.253 0.516 -1.66 -4.16", "B2 -0.429 -0.253 -0.516 -1.34 -3.06", "Si3 1.801 1.035 0.415 +2.83 -0.45", "Si4 -0.117 -0.070 -2.374 +2.56 -1.20", "Si5 -0.214 -2.012 0.171 +2.57 -1.33", "Si6 -1.848 0.809 0.170 +2.57 -1.31", "Si7 -0.019 -0.016 2.540 +2.72 -0.09", "C8 1.659 0.950 2.293 -2.71 -0.90", "C9 -1.667 0.837 2.078 -2.70 -0.51", "C10 -0.101 -1.869 2.077 -2.70 -0.51", "C11 1.492 2.655 -0.420 -2.76 -0.28", "C12 3.049 -0.042 -0.419 -2.76 -0.26", "C13 -1.681 -0.972 -2.968 -2.72 -0.41", "C14 -1.744 -2.863 -0.442 -2.77 -0.69", "C15 -3.351 -0.091 -0.446 -2.77 -0.68", "C16 -1.658 2.610 -0.424 -2.73 -0.36", "Si17 1.496 2.673 2.804 +2.77 -0.51"]}, "references": {"B_Si(-1)": "One B lies on a 4-fold site of Si, with 4 C at 1.77 to 1.78 Å. The site of Si that holds B is of kind 2 of 2, which has 4 C at 1.89 to 1.90 Å in the perfect crystal.", "O_C(+2)": "One O lies on a 4-fold site of C, with 4 Si at 2.00 to 2.02 Å. The site of C that holds O is of kind 1 of 2, which has 4 Si at 1.88 to 1.90 Å in the perfect crystal."}, "primitive_cell_Å": ["3.0779 0.0000 0.0000", "-1.5390 2.6655 0.0000", "0.0000 0.0000 10.0772"], "supercell_matrix": [[0, 4, 0], [2, -1, -1], [-5, -2, 0]], "nearest_image_Å": 12.3}, "run_times": ["r²SCAN relaxation in VASP, with core levels and a triplet's single point, 3 runs (160 to 161 atoms): 277 to 726 s each on 16 vCPUs (AMD EPYC, Intel Xeon).", "r²SCAN relaxation of the perfect cell in VASP, with core levels and Bader charges (160 atoms): 369 s on 16 vCPUs (AMD EPYC).", "r²SCAN single point in VASP, and its Bader charges in critic2, 4 runs (160 to 161 atoms): 136 to 310 s each on 16 vCPUs (AMD EPYC).", "r²SCAN single points without a core hole and with each, in VASP, from a semilocal warm-up, 5 runs (160 to 161 atoms): 379 to 873 s each on 16 vCPUs (AMD EPYC, Intel Xeon).", "HSE06 single point without a core hole, in VASP, from a semilocal warm-up, 4 runs (160 to 161 atoms): 400 to 713 s each on 16 vCPUs (AMD EPYC, Intel Xeon).", "HSE06 single point with a core hole, in VASP, from a semilocal warm-up, 9 runs (160 to 161 atoms): 397 to 757 s each on 16 vCPUs (AMD EPYC).", "PBEsol single points without a core hole and with each, in VASP, from a semilocal warm-up, 5 runs (160 to 161 atoms): 113 to 310 s each on 16 vCPUs (AMD EPYC).", "PBEsol single point without a core hole, in VASP, from a semilocal warm-up (160 atoms): 72 s on 16 vCPUs (AMD EPYC)."]}